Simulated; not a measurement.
{"formula": "LiCaBiF6", "space_group": "P-31c", "property": "electric field gradients and quadrupole couplings", "method": {"name": "r²SCAN", "program": "dft", "known_error": "In our tests on 74 crystals, 83 quadrupole couplings of various elements lay typically 10% from the measured ones, and within 25% four times in five, though small ones can be far off."}, "notes": ["The gradients are for atoms at rest. Vzz is the tensor's principal value of largest size. A coupling is the size of eQVzz/h, for the isotope's tabulated quadrupole moment Q (Stone, IAEA, INDC(NDS)-0833, 2021, and for Bi arXiv:2503.19488). The gradients are calculated with harder PAW data than usual, which can change the gradients at elements other than Bi by about a tenth.", "Spin–orbit coupling is left out, which can move the gradients at and beside Bi. In our tests it moved some heavy elements' by next to nothing, and Bi's in Bi₂Se₃ by over half.", "The remaining notes are on the crystal's structure and ground state.", "Without spin–orbit coupling, the gap in r²SCAN of a compound of Pb, Bi or Po can be far wider than the real one, as it is in PbTe and Bi₂Te₃.", "With spin–orbit coupling a gap in r²SCAN is usually too narrow, so it needn't be nearer the real one than the gap without."], "structure": {"cell": {"a": 5.468, "c": 9.953}, "sites": [["Li", "2c", "1/3", "2/3", 0.25], ["Ca", "2d", "2/3", "1/3", 0.25], ["Bi", "2b", 0, 0, 0], ["F", "12i", 0.0262, 0.3518, 0.1336]], "relaxed_in": "r²SCAN", "starting_structure": "a calculated one from the Alexandria database"}, "values": {"sites": {"Li": {"Vzz_1e21_V_per_m2": -0.043, "asymmetry": 0.0, "isotope": "7Li", "quadrupole_coupling_size_MHz": 0.041, "highest_NQR_line_MHz": 0.021}, "Ca": {"Vzz_1e21_V_per_m2": 1.92, "asymmetry": 0.0, "isotope": "43Ca", "quadrupole_coupling_size_MHz": 1.89, "highest_NQR_line_MHz": 0.405}, "Bi": {"Vzz_1e21_V_per_m2": -2.82, "asymmetry": 0.0, "Vzz_axis": "along c", "isotope": "209Bi", "quadrupole_coupling_size_MHz": 28.8, "highest_NQR_line_MHz": 4.79}, "F": {"Vzz_1e21_V_per_m2": 5.43, "asymmetry": 0.41}}}, "ground_state": {"method": "r²SCAN", "program": "dft", "energy_above_hull_meV_per_atom": 79, "magnetic_order": "none"}, "notes_on_the_results": {"notes": ["By Löwdin's projections, Bi's p orbital along the axis of Vzz holds 0.41 electrons, and the two across it 0.40 each on average. These counts move charge from anions to cations, so they compare only between sites with like neighbours, and to about 0.03 electron. In our tests an imbalance of under 0.2 electron followed the gradient poorly."]}, "run_times": {"this_property": ["r²SCAN single point with electric field gradients (18 atoms, 196 k-points, 800 eV cutoff): 40 s on 4 vCPUs (Intel Xeon).", "r²SCAN single point (18 atoms, 196 k-points): 25 s on 4 vCPUs (Intel Xeon).", "Together these used 4.3 vCPU-minutes."]}}